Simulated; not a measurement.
{"formula": "Ge", "space_group": "P6_3/mmc", "property": "point defect", "of": {"defect": "In on Ge's site", "site": ["Ge", "4f", "1/3", "2/3", 0.1559]}, "method": {"name": "HSE06 supercell at one k-point, with the atoms held where r²SCAN left them after a search in PBEsol, and corrected for its size", "program": "VASP 6.6.1, with our DFT code for the band gap and the permittivities, and pydefect 0.10.1 for the correction", "known_error": "Only two deep acceptors' levels were checked, which were 0.06 and 0.13 eV deeper than measured."}, "notes": ["Charges from +1 to −1 were calculated, in a supercell of 56 atoms whose images lie 10.6 Å apart. There, at one mean-value k-point, away from Γ, VASP relaxed eight defect structures with PBEsol, and then, with r²SCAN, the best at each charge that the defect held. A relaxation stops, often at its first step in the second functional, once it is predicted to gain under 4 meV more in the first or 8 meV in the second, and that gain is counted. One that runs out of steps may have up to 50 meV left. The size correction (after Kumagai and Oba) uses a static permittivity of 14.6 to 15.7 by axis, from our DFT code's perturbation theory with r²SCAN. That functional gives this crystal a direct gap of only 0.27 eV, so the permittivity is a rough one, from a coarse k-mesh that avoids the points of high symmetry. Of two sites it is on the one that is lowest at a charge of −1, by 0.02 eV in PBEsol. Its other charges were started only there, and on another site its levels may differ.", "Only the nearest neighbours are listed, so longer bonds may be left out.", "A shallow level's depth isn't the hybrid's own, since the model takes its mass and permittivity from the study in r²SCAN."], "caution": "The crystal's structure or ground state is in some doubt; see the notes after the results.", "structure": {"cell": {"a": 4.004, "c": 13.144}, "sites": [["Ge", "4e", 0, 0, 0.0932], ["Ge", "4f", "1/3", "2/3", 0.1559]], "relaxed_in": "r²SCAN", "starting_structure": "a calculated one from the Materials Project"}, "values": {"host_band_gap_eV": 0.57, "stable_charges": [0, -1], "transition_levels": [{"charges": "0/-1", "above_valence_band_eV": 0.02, "below_conduction_band_eV": 0.55, "kind": "shallow acceptor"}]}, "measured": ["Measured on Ge (Fd-3m): defect level above the valence band 0.011 eV (for In, acceptor, substitutional).", "Measured on Ge (diamond, Fd-3m): defect level above the valence band 0.0112 eV (for In, acceptor).", "Measured on Ge (Fd-3m): defect level above the valence band 0.0112 eV (for In, acceptor, ionization energy).", "Measured on Ge (Fd-3m): defect level above the valence band 0.011 eV (for In, 298 K, acceptor).", "Measured on Ge (diamond, Fd-3m): defect level above the valence band 0.0112 eV (for In, acceptor, substitutional)."], "ground_state": {"method": "r²SCAN", "program": "our DFT code", "energy_above_hull_meV_per_atom": 8, "magnetic_order": "none"}, "notes_on_the_results": {"notes": ["VASP then ran HSE06 on two of the defect's structures and on the perfect cell, with the atoms held. Those are the states that were stable in r²SCAN or might become so, and the hybrid hasn't tested any other charge. The valence-band top is the perfect cell's highest level, moved by r²SCAN's step from its k-point to the true top, and the gap of 0.6 eV is HSE06's by our DFT code.", "As the Fermi level rises through the gap, the defect's charge goes from 0 to −1. (0/−1) is shallow: no deeper state of its hole was found, and a hydrogen-like model with a calculated band mass of 0.36 free-electron masses binds it by roughly 0.022 eV. No positive state was found to be stable in the gap.", "Counting from the valence-band top, the study from r²SCAN's energies, in the same gap, has (0/−1) shallow, about 0.022 eV from the valence-band top by a hydrogen-like model.", "At a charge of −1, it has 4 Ge at 2.57 Å, where Ge had 4 Ge at 2.46 Å.", "The remaining notes are on the crystal's structure and ground state.", "Another structure of this formula, a measured one (COD 9011999) in space group Fd-3m, lies 7 meV per atom below the crystal.", "In r²SCAN, a gap as narrow as this crystal's is often half the real one, or less."]}, "run_times": {"this_property": ["Our DFT code, r²SCAN single point (8 atoms, 72 k-points): 5 s on 4 vCPUs (AMD EPYC).", "Our DFT code, HSE06 single point with band energies, 2 runs (8 atoms, 98 k-points): 35 s (bands at 1 k-point) and 49 s (bands at 3 k-points) on 16 vCPUs (AMD EPYC).", "Our DFT code, r²SCAN single point with band energies (8 atoms, 147 k-points, bands at 4 k-points): 6 s on 4 vCPUs (AMD EPYC).", "Our DFT code, r²SCAN DFPT permittivity and Born charges with their ground state (8 atoms, 72 k-points): 4.7 min on 4 vCPUs (AMD EPYC).", "Our DFT code, r²SCAN DFPT Γ-point phonons with their ground state (8 atoms, 72 k-points): 3.4 min on 16 vCPUs (AMD EPYC).", "pydefect, finite-size charge corrections, 9 runs: 2 to 3 s each on 4 vCPUs, summing to 26 s.", "Its runs, timed or not, include those on the perfect crystal, and the semilocal search for the defect's structures."]}}